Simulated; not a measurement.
{"formula": "La2ScMgO", "space_group": "P4/mmm", "property": "vacancy", "of": {"defect": "La vacancy", "charge": 0}, "method": {"name": "r²SCAN supercell, relaxed in a fixed cell", "program": "dft", "known_error": "In 25 pure metals the vacancy's energy was 0.3 eV from the measured one on average and up to 1.1 eV off; no alloy or metallic compound was checked, and of magnetic compounds only two oxides, whose O vacancies were 0.3 and 0.9 eV too high."}, "notes": ["It is in a supercell of 60 atoms that repeats every 10.8 Å.", "In the compound the chemical potential of La is at most its element's, and wherever it is lower, the vacancy costs less by as much."], "caution": "Some of these results are doubtful; see the notes after them.", "values": {"formation_energy_with_its_atom_put_in_its_element_eV": 1.7, "the_same_with_no_atom_moved_eV": 2.23, "element_as": "double hcp La (space group P6_3/mmc)", "change_of_net_moment_muB": 0.0}, "structure": {"cell": {"a": 5.402, "c": 4.175}, "sites": [["La", "2e", 0, 0.5, 0.5], ["Sc", "1a", 0, 0, 0], ["Mg", "1c", 0.5, 0.5, 0], ["O", "1b", 0, 0, 0.5]], "relaxed_in": "r²SCAN", "starting_structure": "a calculated one from the Alexandria database"}, "ground_state": {"method": "r²SCAN", "program": "dft", "energy_above_hull_meV_per_atom": 20, "magnetic_order": "none"}, "notes_on_the_results": {"notes": ["Relaxing moves the nearest atoms: 2 O by 0.15 Å outwards.", "One Mg lies 8.7 Å away, about as far as the supercell reaches, yet its bond to one Sc, which is 6.8 Å from the defect, goes from 3.82 to 3.64 Å. So the distortion may be that of the defect and its copies together, and a lone one's may differ. A learned potential (PET-OMat) gave DFT its first guess, and found no other low minimum by pushing the atoms around this vacancy."]}, "run_times": {"this_property": ["The learned potential PET-OMat, relaxations of a supercell with a vacancy (59 atoms, 1 defect position): 27 s on 16 vCPUs (Intel Xeon).", "r²SCAN relaxation in a fixed cell, 2 runs (3×3×3 k-mesh): 37 s (60 atoms, 5 steps) and 77 s (59 atoms, 4 steps) on 16 vCPUs.", "r²SCAN single point, 4 runs (59 atoms): from 41 s (3×3×3 k-mesh) to 2.7 min (3×3×3 k-mesh, spin-polarised) on 16 vCPUs (Intel Xeon), summing to 7.8 min.", "r²SCAN single point, 2 runs (5 atoms): 13 s (324 k-points) and 23 s (1,152 k-points) on 4 vCPUs (Intel Xeon).", "Together these used 2.7 vCPU-hours.", "Its runs, timed or not, include those on the perfect crystal, but not any shared ones behind its element's energy."]}}